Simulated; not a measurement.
{"formula": "Y5AgS8", "space_group": "I-4", "property": "band gap", "method": {"name": "HSE06, without phonons or spin–orbit coupling, but for the values that name the coupling", "program": "dft", "known_error": "In our tests on 80 compounds of Cu or Ag, HSE06 missed the measured gap by 0.35 eV on average, and was usually too narrow."}, "notes": ["HSE06's band edges were sought on its k-mesh, at points where the ground state's bands lie at or near their edges, and where its own levels pointed to a narrower gap. So a place that symmetry doesn't fix is usually taken from those bands, and is only rough.", "Coordinates of k are in the reciprocal axes of the conventional cell."], "values": {"band_gap_eV": 2.56, "gap_type": "indirect", "valence_top_at": "zone-boundary point k = (0.5, 0.5, 0)", "conduction_bottom_at": "Γ", "least_direct_gap_eV": 2.92, "least_direct_gap_at": "near k = (0.31, 0.28, 0)", "band_gap_with_spin_orbit_eV": 2.55}, "structure": {"cell": {"a": 8.346, "c": 8.357}, "sites": [["Ag", "2a", 0, 0, 0], ["Y", "2c", 0, 0.5, 0.25], ["Y", "8g", 0.1378, 0.2531, 0.6317], ["S", "8g", 0.0675, 0.3185, 0.9465], ["S", "8g", 0.0715, 0.1884, 0.3199]], "relaxed_in": "r²SCAN", "starting_structure": "a calculated one from the Alexandria database"}, "ground_state": {"method": "r²SCAN", "program": "dft", "energy_above_hull_meV_per_atom": 49, "band_gap_eV": 1.98, "magnetic_order": "none"}, "notes_on_the_results": {"notes": ["The gap with spin–orbit coupling is HSE06's, less the 0.01 eV that the coupling takes from the gap in r²SCAN on this structure."]}, "run_times": {"this_property": ["HSE06 single point with band energies (14 atoms, 32 k-points, bands at 1 k-point): 38 s on 16 vCPUs (AMD EPYC).", "r²SCAN+SOC single point with band energies (14 atoms, 32 k-points, with a search for the band edges over many further k-points): 38 s on 16 vCPUs (AMD EPYC).", "Together these used 20 vCPU-minutes.", "Of these, the runs added for a study of the band edges with spin–orbit coupling (methods run: r²SCAN+SOC) used 10 vCPU-minutes.", "A calculation may also rest on runs that weren't added for it."]}}